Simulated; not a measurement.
{"formula": "Cs3Cu2HgCl9", "space_group": "P-3m1", "property": "magnetic ground state among collinear orders", "method": {"name": "r²SCAN+rVV10", "program": "dft", "known_error": "On oxides and halides that come out as metals without a U in our tests, it told rightly whether a magnet has a net moment or is an antiferromagnet in 25 of 44, and gave moments to 32 of 38 that have no magnetic order. Its competing phases and elements may have used any of our builds. Put on one zero, their energies agreed within 0.13 meV per atom in nine of ten, but about one magnetic run in fifty ended in another state."}, "notes": ["The moments are spins alone, and a site's is that within a sphere whose radius is about 0.4 of its atom's shortest bond.", "A label such as Cl1 counts that element's sites, in the structure's order.", "The values with spin–orbit coupling rest on a further run, with no atom moved and the spins started along c. All the others leave it out.", "r²SCAN binds monovalent Cu in halides too weakly against divalent Cu and the metal, by 0.3 to 0.5 eV for each Cu atom in our tests against measurement. So it makes the real CuCl, CuBr and CuI unstable, and halides with less Cu too stable.", "Without a U, r²SCAN+rVV10 can turn an insulating oxide or halide with moments into a metal.", "r²SCAN+rVV10 can give a metal moments that are too large, or that the real one lacks, and can choose the wrong order."], "caution": "Some of these results are doubtful; see the notes after them.", "values": {"magnetic_order": "antiferromagnetic", "kind_of_order_is_decided_in_this_method": true, "net_moment_μB_per_formula_unit": 0.0, "site_moments_μB": {"Cu": [0.43, -0.43], "Cl1": [0.09, -0.09, 0.0], "Cl2": [0.06, -0.06, 0.03, -0.03]}, "with_spin_orbit": {"sizes_of_spin_moments_μB": {"Cu": 0.44}}, "without_it_on_the_same_k_points": {"sizes_of_spin_moments_μB": {"Cu": 0.45}}, "list_of_orders": [{"order": "the ground state's order (spins opposed in 1/3 of the Cu–Cu pairs at 4.89 Å and 1/3 at 7.27 Å)", "energy_meV_per_magnetic_atom": -7.3}, {"order": "spins opposed in none of the Cu–Cu pairs at 4.89 Å and all at 7.27 Å", "energy_meV_per_magnetic_atom": -4.3}, {"order": "spins opposed in 1/3 of the Cu–Cu pairs at 4.89 Å and 2/3 at 7.27 Å", "energy_meV_per_magnetic_atom": -0.7}, {"order": "parallel spins (0.3 μB on Cu)", "energy_meV_per_magnetic_atom": 0}, {"order": "spins opposed in all of the Cu–Cu pairs at 4.89 Å and none at 7.27 Å (0.2 μB on Cu)", "energy_meV_per_magnetic_atom": 14.7}]}, "structure": {"cell": {"a": 7.09, "c": 8.71}, "sites": [["Cs", "1a", 0, 0, 0], ["Cs", "2d", "1/3", "2/3", 0.3343], ["Cu", "2d", "1/3", "2/3", 0.8465], ["Hg", "1b", 0, 0, 0.5], ["Cl", "3e", 0.5, 0, 0], ["Cl", "6i", 0.1742, 0.8258, 0.6793]], "relaxed_in": "r²SCAN+rVV10", "starting_structure": "a calculated one from the Alexandria database"}, "ground_state": {"method": "r²SCAN+rVV10", "program": "dft", "energy_above_hull_meV_per_atom": 31}, "notes_on_the_results": {"notes": ["By their coarse meshes of k-points, the list's energies can be several meV off.", "Spins are opposed in 1/3 of the Cu–Cu pairs at 4.89 Å. The spins form (100) layers 2.0 to 4.1 Å apart, two up and two down. The pairs that Cl bridges at over 140° are Cu–Cl–Cu at 4.89 Å (180°), 1/3 opposed.", "This is the lowest state found from nine collinear starts. The list's distances and energies, per Cu, are from rougher runs with fewer k-points, on the structure relaxed from parallel spins. With the two compared states relaxed and with the full k-points, this state lies 20 meV per Cu below parallel spins. The list leaves out further states, from +4.3 up.", "In its magnetic order, a distortion strains the crystal by up to 0.7% and shifts atoms by up to 0.08 Å, which is averaged out in the structure that is given. Before that averaging, Cu has 6 Cl at 2.35 to 2.48 Å.", "The ground state's Fermi level lies about 0.5 eV below a gap of about 0.7 eV, with 4 holes between them for every 30 atoms."]}}